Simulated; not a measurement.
{"series": "Ions by the loss of X from Ge(NMe2)X3, in the gas", "what_changes": "the ligand X", "about": "These values are gathered from the members' own records, and the series may have further members that aren't given here. A pair of members is compared in the methods that have both. The methods disagree on it if two put it in opposite orders, each by more than any stated margin, and it's otherwise too close to tell if one is within that margin. Signs are counted likewise. A percentage is null where the mean size is within the margin. Agreement between methods doesn't show that they're right.", "quantities": [{"quantity": "the threshold at 0 K of dissociative attachment, with the electron on what is lost, in eV", "methods_and_checks": ["A threshold is the least energy that an electron has to bring for the parts at rest, with no barrier or resonance calculated, and a negative one means that the step gives out energy. Single points in PySCF, in a triple-zeta basis with diffuse functions (quadruple zeta for CCSD(T)), on ωB97X-D3(BJ) structures, with a shared spin–orbit shift and, unless the value is vertical, zero-point energy. A member may never have been made. Each ion has the lowest form that any start reached. Other isomers weren't searched for, and may lie lower. Thresholds of attachment aren't checked against measurements."], "members": [{"member": "e⁻ + GeH3(NMe2) → GeH2(NMe2) + H⁻ (X = H)", "ωB97M-V": 2.57, "PBE0-D3(BJ)": 2.61, "r²SCAN-D4": 2.5, "B2GP-PLYP-D3(BJ)": 2.77, "CCSD(T)": 2.68}, {"member": "e⁻ + GeMe3(NMe2) → GeMe2(NMe2) + CH3⁻ (X = Me)", "ωB97M-V": 3.24, "PBE0-D3(BJ)": 3.24, "r²SCAN-D4": 3.09, "B2GP-PLYP-D3(BJ)": 3.29, "CCSD(T)": 3.28}, {"member": "e⁻ + GeCl3(NMe2) → GeCl2(NMe2) + Cl⁻ (X = Cl)", "ωB97M-V": 0.2, "PBE0-D3(BJ)": 0.16, "r²SCAN-D4": 0.04, "B2GP-PLYP-D3(BJ)": 0.24, "CCSD(T)": 0.32}], "agreement": {"margin": 0.05, "all methods": {"on_each_member's_sign": {"agree": 2, "disagree": 0, "too_close_to_tell": 1}, "on_each_pair's_order": {"agree": 3, "disagree": 0}}, "PBE0-D3(BJ) against ωB97M-V": {"on_each_member's_sign": {"agree": 3, "disagree": 0}, "on_each_pair's_order": {"agree": 3, "disagree": 0}, "mean_difference": 0.0, "mean_absolute_difference_as_percent_of_the_mean_size": 1.3, "mean_absolute_difference_in_changes_between_members_as_percent_of_their_mean_size": 2.6}, "r²SCAN-D4 against ωB97M-V": {"on_each_member's_sign": {"agree": 2, "disagree": 0, "too_close_to_tell": 1}, "on_each_pair's_order": {"agree": 3, "disagree": 0}, "mean_difference": -0.127, "mean_absolute_difference_as_percent_of_the_mean_size": 6.3, "mean_absolute_difference_in_changes_between_members_as_percent_of_their_mean_size": 3.0}, "B2GP-PLYP-D3(BJ) against ωB97M-V": {"on_each_member's_sign": {"agree": 3, "disagree": 0}, "on_each_pair's_order": {"agree": 3, "disagree": 0}, "mean_difference": 0.0967, "mean_absolute_difference_as_percent_of_the_mean_size": 4.8, "mean_absolute_difference_in_changes_between_members_as_percent_of_their_mean_size": 5.3}, "CCSD(T) against ωB97M-V": {"on_each_member's_sign": {"agree": 3, "disagree": 0}, "on_each_pair's_order": {"agree": 3, "disagree": 0}, "mean_difference": 0.09, "mean_absolute_difference_as_percent_of_the_mean_size": 4.5, "mean_absolute_difference_in_changes_between_members_as_percent_of_their_mean_size": 2.6}}}, {"quantity": "the threshold at 0 K of dissociative ionisation, in eV", "methods_and_checks": ["A threshold is the least energy that an electron has to bring for the parts at rest, with no barrier or resonance calculated, and a negative one means that the step gives out energy. Single points in PySCF, in a triple-zeta basis with diffuse functions (quadruple zeta for CCSD(T)), on ωB97X-D3(BJ) structures, with a shared spin–orbit shift and, unless the value is vertical, zero-point energy. A member may never have been made. Each ion has the lowest form that any start reached. Other isomers weren't searched for, and may lie lower. The check that follows covers only the members that are marked as within it. On 16 measured thresholds of dissociative ionisation (of halomethanes, three hydrides and three carbonyls), ωB97M-V is off by a mean of 0.25 eV (2.1%), which passes the limit of 3% that was set beforehand, as do its trends."], "members": [{"member": "e⁻ + GeH3(NMe2) → GeH2(NMe2)⁺ + H + 2 e⁻ (X = H)", "ωB97M-V": 9.78, "PBE0-D3(BJ)": 9.7, "r²SCAN-D4": 9.74, "B2GP-PLYP-D3(BJ)": 9.64, "CCSD(T)": 9.77}, {"member": "e⁻ + GeMe3(NMe2) → GeMe2(NMe2)⁺ + CH3 + 2 e⁻ (X = Me)", "ωB97M-V": 8.98, "PBE0-D3(BJ)": 8.88, "r²SCAN-D4": 8.75, "B2GP-PLYP-D3(BJ)": 8.87, "CCSD(T)": 9.0}, {"member": "e⁻ + GeCl3(NMe2) → GeCl2(NMe2)⁺ + Cl + 2 e⁻ (X = Cl)", "note": "In ωB97M-V the form found of GeCl2(NMe2)⁺ lies 0.46 eV above GeCl2 and NMe2⁺ (rearranged), so it's at best metastable, and a loose complex of those would be lower.", "ωB97M-V": 11.15, "PBE0-D3(BJ)": 11.1, "r²SCAN-D4": 11.12, "B2GP-PLYP-D3(BJ)": 11.05, "CCSD(T)": 11.11}], "agreement": {"margin": 0.05, "all methods": {"on_each_member's_sign": {"agree": 3, "disagree": 0}, "on_each_pair's_order": {"agree": 3, "disagree": 0}}, "PBE0-D3(BJ) against ωB97M-V": {"on_each_member's_sign": {"agree": 3, "disagree": 0}, "on_each_pair's_order": {"agree": 3, "disagree": 0}, "mean_difference": -0.0767, "mean_absolute_difference_as_percent_of_the_mean_size": 0.8, "mean_absolute_difference_in_changes_between_members_as_percent_of_their_mean_size": 2.3}, "r²SCAN-D4 against ωB97M-V": {"on_each_member's_sign": {"agree": 3, "disagree": 0}, "on_each_pair's_order": {"agree": 3, "disagree": 0}, "mean_difference": -0.1, "mean_absolute_difference_as_percent_of_the_mean_size": 1.0, "mean_absolute_difference_in_changes_between_members_as_percent_of_their_mean_size": 9.2}, "B2GP-PLYP-D3(BJ) against ωB97M-V": {"on_each_member's_sign": {"agree": 3, "disagree": 0}, "on_each_pair's_order": {"agree": 3, "disagree": 0}, "mean_difference": -0.117, "mean_absolute_difference_as_percent_of_the_mean_size": 1.2, "mean_absolute_difference_in_changes_between_members_as_percent_of_their_mean_size": 1.8}, "CCSD(T) against ωB97M-V": {"on_each_member's_sign": {"agree": 3, "disagree": 0}, "on_each_pair's_order": {"agree": 3, "disagree": 0}, "mean_difference": -0.01, "mean_absolute_difference_as_percent_of_the_mean_size": 0.2, "mean_absolute_difference_in_changes_between_members_as_percent_of_their_mean_size": 2.8}}}, {"quantity": "the threshold at 0 K of dissociative attachment, with the electron on what remains, in eV", "methods_and_checks": ["A threshold is the least energy that an electron has to bring for the parts at rest, with no barrier or resonance calculated, and a negative one means that the step gives out energy. Single points in PySCF, in a triple-zeta basis with diffuse functions (quadruple zeta for CCSD(T)), on ωB97X-D3(BJ) structures, with a shared spin–orbit shift and, unless the value is vertical, zero-point energy. A member may never have been made. Each ion has the lowest form that any start reached. Other isomers weren't searched for, and may lie lower. Thresholds of attachment aren't checked against measurements."], "members": [{"member": "e⁻ + GeH3(NMe2) → GeH2(NMe2)⁻ + H (X = H)", "ωB97M-V": 1.78, "PBE0-D3(BJ)": 1.77, "r²SCAN-D4": 1.75, "B2GP-PLYP-D3(BJ)": 1.84, "CCSD(T)": 1.85}, {"member": "e⁻ + GeMe3(NMe2) → GeMe2(NMe2)⁻ + CH3 (X = Me)", "ωB97M-V": 1.97, "PBE0-D3(BJ)": 2.0, "r²SCAN-D4": 1.78, "B2GP-PLYP-D3(BJ)": 2.0, "CCSD(T)": 2.0}, {"member": "e⁻ + GeCl3(NMe2) → GeCl2(NMe2)⁻ + Cl (X = Cl)", "ωB97M-V": 0.68, "PBE0-D3(BJ)": 0.79, "r²SCAN-D4": 0.77, "B2GP-PLYP-D3(BJ)": 0.76, "CCSD(T)": 0.77}], "agreement": {"margin": 0.05, "all methods": {"on_each_member's_sign": {"agree": 3, "disagree": 0}, "on_each_pair's_order": {"agree": 2, "disagree": 0, "too_close_to_tell": 1}}, "PBE0-D3(BJ) against ωB97M-V": {"on_each_member's_sign": {"agree": 3, "disagree": 0}, "on_each_pair's_order": {"agree": 3, "disagree": 0}, "mean_difference": 0.0433, "mean_absolute_difference_as_percent_of_the_mean_size": 3.4, "mean_absolute_difference_in_changes_between_members_as_percent_of_their_mean_size": 9.3}, "r²SCAN-D4 against ωB97M-V": {"on_each_member's_sign": {"agree": 3, "disagree": 0}, "on_each_pair's_order": {"agree": 2, "disagree": 0, "too_close_to_tell": 1}, "mean_difference": -0.0433, "mean_absolute_difference_as_percent_of_the_mean_size": 7.0, "mean_absolute_difference_in_changes_between_members_as_percent_of_their_mean_size": 21.7}, "B2GP-PLYP-D3(BJ) against ωB97M-V": {"on_each_member's_sign": {"agree": 3, "disagree": 0}, "on_each_pair's_order": {"agree": 3, "disagree": 0}, "mean_difference": 0.0567, "mean_absolute_difference_as_percent_of_the_mean_size": 3.8, "mean_absolute_difference_in_changes_between_members_as_percent_of_their_mean_size": 3.9}, "CCSD(T) against ωB97M-V": {"on_each_member's_sign": {"agree": 3, "disagree": 0}, "on_each_pair's_order": {"agree": 3, "disagree": 0}, "mean_difference": 0.0633, "mean_absolute_difference_as_percent_of_the_mean_size": 4.3, "mean_absolute_difference_in_changes_between_members_as_percent_of_their_mean_size": 4.7}}}]}